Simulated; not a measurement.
{"formula": "Co0.5Rh1.5MnSn", "space_group": "Fm-3m", "property": "random alloy", "of": {"alloy": "(Co1-xRhx)2MnSn", "x": 0.75}, "method": {"name": "r²SCAN on a special quasirandom cell of 64 atoms, at 0 K and without the entropy of mixing", "program": "The DFT code, and icet 4.0 for the arrangement", "known_error": "We have no test on such alloys, and in our tests on eight alloys of two metals, the mixing energy missed the measured or fitted one by 17 meV per atom on average, and by 48 in Cu–Au."}, "notes": ["Those differ slightly, which adds to the error of any difference between the runs, and can by itself fail a check.", "In our tests on metals, r²SCAN made strong magnets' moments 14% too large on average, and gave moments to many that have no magnetic order, which can also shift a mixing energy.", "Spin–orbit coupling is left out, though it is strong on Rh, and can change or remove the moments, and with them the order and any gap.", "The distances are means over each shared site's 8 nearest atoms.", "Our list of phases has no other structure of this formula, so none was compared.", "r²SCAN puts the magnetic metals Cr, Fe and Co too low in energy beside many of their compounds, so one that has been made can seem unstable, most of all where that element is among its competing phases. In our tests, the formation energies of CoSb, Co₂P, Zr₂Co, HfCo₂, FeGe, FeSi and Cr₃Si lay about 0.1 to 0.2 eV per atom above measured ones, but those of Pt's alloys with Cr or Fe (CrPt₃, FePt, FePt₃ and Fe₃Pt) lay about as far below. r²SCAN puts grey tin, the reference for Sn, about 0.1 eV per atom too far below white tin, the metal (against the real difference in Mehl et al., arXiv:2010.07168). So a metal's formation energy can be about 0.1 eV too high for each Sn atom, as our fit to measured intermetallics also finds, with a wide scatter. That changes its energy above the hull only where elemental Sn is a competing phase."], "values": {"mixing_energy_meV_per_atom": -5.2, "interaction_parameter_eV_per_shared_site": -0.055, "formation_energy_eV_per_atom": -0.486, "net_spin_moment_μB_per_atom": 1.27, "mean_sizes_of_spin_moments_in_atomic_spheres_μB": {"Co": 1.49, "Rh": 0.39, "Mn": 3.86}, "density_g_per_cm3": 9.99, "volume_Å3_per_atom": 14.86, "volume_above_vegards_law_percent": 0.8, "mean_nearest_neighbour_distances_Å": {"Co–Mn": 2.64, "Co–Sn": 2.65, "Rh–Mn": 2.7, "Rh–Sn": 2.69}}, "structure": {"cell": {"a": 6.195}, "sites": [[{"Co": 0.25, "Rh": 0.75}, "8c", 0.25, 0.25, 0.25], ["Mn", "4a", 0, 0, 0], ["Sn", "4b", 0.5, 0.5, 0.5]], "relaxed_in": "r²SCAN", "starting_structure": "one between the relaxed Co2MnSn and Rh2MnSn, both begun in the structure of Co2MnSn, which is a measured one from the Crystallography Open Database"}, "ground_state": {"method": "r²SCAN", "program": "dft", "energy_above_hull_meV_per_atom": 0}, "notes_on_the_results": {"notes": ["Among measured and predicted phases the hull is of Rh2MnSn (Fm-3m), MnCo2 (Cmmm), RhSn2 (Fm-3m) and Mn2Co (I4/mmm), and lies 3 meV per atom below the end members in this structure, from which the mixing energy is taken. The alloy lies below that hull.", "The mixing energy takes the end members on their usual meshes, and would be −5.9 meV per atom with them on the cell's own k-points. In our tests on small cells of metals, the k-points left errors of up to 4 meV per atom in the mixing energy.", "The cell's spins were started in the ferromagnetic order that was found for Rh2MnSn, but any on Co as they lie in Co2MnSn. No other start was tried, so a lower state may exist, and a real alloy's spins may be disordered. The mixing energy is taken from each end member's own lowest state, which for Co2MnSn is ferromagnetic.", "The structure is the supercell's average, in Co2MnSn's symmetry, and the atoms lie up to 0.11 Å from its sites. A learned potential took the relaxation's first steps, and DFT finished it.", "The formation energy is relative to ferromagnetic fcc Co (lower in r²SCAN than its usual form), fcc Rh, antiferromagnetic δ-Mn (lower in r²SCAN than its usual form) and grey Sn."]}, "run_times": {"this_property": ["r²SCAN single point, 17 runs (spin-polarised): from 4 s (4 atoms, 6×6×6 k-mesh) to 51 s (8 atoms, 864 k-points) on 4 vCPUs, summing to 4.3 min.", "r²SCAN single point, 2 runs (16 atoms, 256 k-points, spin-polarised, light settings): 10 s each on 16 vCPUs (AMD EPYC).", "r²SCAN single point (64 atoms, 5×5×5 k-mesh, spin-polarised): 8.8 min on 32 vCPUs (AMD EPYC).", "r²SCAN relaxation, 5 runs (spin-polarised): from 6 s (4 atoms, 9×9×9 k-mesh, 4 steps) to 2.0 min (8 atoms, 392 k-points, 9 steps) on 4 vCPUs, summing to 3.1 min.", "r²SCAN relaxation, 5 runs (spin-polarised): from 7 s (8 atoms, 294 k-points, 2 steps) to 9.9 min (64 atoms, 48 k-points, 4 steps) on 16 vCPUs (AMD EPYC), summing to 11 min.", "r²SCAN single point, 3 runs (spin-polarised, light settings): from 7 s (4 atoms, 9×9×9 k-mesh) to 2.6 min (8 atoms, 512 k-points) on 4 vCPUs, summing to 3.2 min.", "r²SCAN single point with band energies, 2 runs (4 atoms, spin-polarised): 16 s (16×16×16 k-mesh, bands at 145 k-points) and 19 s (15×15×15 k-mesh, bands at 132 k-points) on 4 vCPUs.", "r²SCAN single point with density of states (4 atoms, 14×14×14 k-mesh, spin-polarised): 5 s on 16 vCPUs (AMD EPYC).", "r²SCAN+SOC single point with density of states (4 atoms, 14×14×14 k-mesh): 2.7 min on 4 vCPUs (AMD EPYC 9R45).", "The learned potential PET-OMat, first guess at the structure, which DFT may not use (4 atoms): 7 s on 4 vCPUs (AMD EPYC).", "The learned potential PET-OMat, relaxations of the shaken end members, with the choice of their supercell (64 atoms): 33 s on 4 vCPUs (AMD EPYC).", "icet and the learned potential PET-OMat, search for a special quasirandom structure, and its relaxation to start DFT from (64 atoms): 26 s on 4 vCPUs (AMD EPYC).", "Together these used 8.7 vCPU-hours.", "Of these, the runs added for a random alloy's supercell (methods run: r²SCAN, a learned potential) used 8.5 vCPU-hours.", "A calculation may also rest on runs that weren't added for it.", "Its runs, timed or not, include those on its pure end members."]}}